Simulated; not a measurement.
{"formula": "Sc4ZrN5", "space_group": "Immm", "property": "phonon-limited electrical resistivity", "method": {"name": "Harmonic phonons and their coupling to the electrons by linear response in r²SCAN, without spin–orbit coupling, and then the Boltzmann equation, whose result our own script scales to the converged plasma energy", "program": "dft", "known_error": "In our tests it gave 0.35 to 1.6 times the measured resistivities of 37 compounds, and typically 0.85 times."}, "notes": ["The mesh of phonons stands for a supercell 13 Å wide. The electrons' smearing of 0.4 eV, with which the phonons were calculated, can hide a weak charge-density wave. For the sums over the Fermi surface, the phonons and their coupling were interpolated onto a much denser mesh.", "The resistivity that is given without an axis is the inverse of the conductivity's mean over directions, the mean free path is a mean too, and the plasma energy a root mean square.", "In our tests on 20 superconductors, λ in r²SCAN was typically 1.5 times the value inferred from experiment."], "caution": "Some of these results are doubtful; see the notes after them.", "values": {"resistivity_300K_microohm_cm": 16, "resistivity_by_axis_300K_microohm_cm": {"a": 15, "b": 13, "c": 22}, "resistivity_rise_300K_percent_per_K": 0.52, "resistivity_77K_microohm_cm": 0.56, "resistivity_of_8nm_wire_along_best_of_three_axes_300K_microohm_cm": 29, "current_weighted_mean_free_path_300K_nm": 14, "drude_lifetime_300K_fs": 17, "electronic_thermal_conductivity_by_wiedemann_franz_300K_W_per_m_K": 46, "plasma_energy_eV": 4.2, "plasma_energy_by_axis_eV": {"a": 4.4, "b": 4.6, "c": 3.6}, "root_mean_square_fermi_speed_1e6_m_per_s": 0.76, "states_of_both_spins_at_fermi_level_per_eV_per_atom": 0.14, "electron_phonon_coupling_lambda": 0.29, "transport_electron_phonon_coupling": 0.34, "phonon_energy_below_which_half_of_the_transport_coupling_lies_meV": 55, "phonon_energy_below_which_half_of_the_resistivity_at_77K_lies_meV": 25}, "structure": {"cell": {"a": 3.193, "b": 4.508, "c": 15.97}, "sites": [["Sc", "4i", 0, 0, 0.2013], ["Sc", "4i", 0, 0, 0.3977], ["Zr", "2a", 0, 0, 0], ["N", "2d", 0.5, 0, 0.5], ["N", "4j", 0.5, 0, 0.0994], ["N", "4j", 0.5, 0, 0.2999]], "relaxed_in": "r²SCAN", "starting_structure": "a calculated one from the Alexandria database"}, "ground_state": {"method": "r²SCAN", "program": "dft", "energy_above_hull_meV_per_atom": 4, "magnetic_order": "none"}, "notes_on_the_results": {"notes": ["In μΩ cm, the resistivity is 1207 times the transport coupling, λ_tr, over the square of the plasma energy in eV, times 0.74 for how fully 300 K excites the phonons, and times 0.93 for the rest: the current favours the states that scatter least, and the bands change within kT of the Fermi level. The rise with temperature and the value at 77 K are by Ziman's formula, which at 77 K lay 10 to 80% above the full Boltzmann equation in our tests.", "The wire is a square one along b, the best of three directions at right angles, whose walls scatter every electron diffusely. Wires in other directions may differ: in our two tests on cubic metals, they gave up to 7% more in NiAl, and about twice as much in ReO₃.", "The mean free path isn't scaled to the converged plasma energy, and its convergence with the mesh for the Fermi surface wasn't checked. With an eighth of the points on the mesh for the Fermi surface, the resistivity comes out 2% lower, and changes by up to 2% along single directions, and the wire's differs by 1%. The full mesh's density of states is within 3% of the converged one. The phonons' own mesh wasn't refined. The phonons were calculated directly at none of the wavevectors that would double the primitive cell, so an instability there could be missed."]}, "run_times": {"this_property": ["r²SCAN single point, 2 runs (10 atoms): 7 s (80 k-points) and 19 s (768 k-points) on 4 vCPUs (AMD EPYC).", "r²SCAN relaxation (10 atoms, 336 k-points, 4 steps): 7 s on 16 vCPUs (AMD EPYC).", "r²SCAN DFPT electron–phonon coupling with its ground state, Boltzmann resistivity and Eliashberg equations (10 atoms, 405 k-points, 15-point q-mesh, 7,680-point fine k- and q-mesh): 34 min on 60 vCPUs (AMD EPYC).", "Together these used 34 vCPU-hours."]}}